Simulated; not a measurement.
{"formula": "Ca3Y3N5", "space_group": "P-1", "property": "Bader charges", "method": {"name": "r²SCAN, with Bader's analysis of the density", "program": "our DFT code", "known_error": "In our tests on over 100 crystals, our DFT code's and VASP's mean charges of an element differed by 0.01 e in the median, and by about 0.3 e at most, in perchlorates, where our DFT code's match a calculation with all the electrons."}, "notes": ["Sites are numbered by element in the order of the structure's list, and are given only where an element's atoms differ by 0.05 e or more.", "A Bader charge is not an oxidation state: in a salt it's usually smaller, and in an alloy it also counts how the atoms share the space.", "Our own script averages the atoms' charges, and gives any maximum of the density on a bond between two like atoms of a non-metal or metalloid to those atoms."], "caution": "The crystal's structure or ground state is in some doubt; see the notes after the results.", "structure": {"cell": {"a": 6.107, "b": 7.033, "c": 9.35, "alpha": 79.06, "beta": 79.04, "gamma": 72.45}, "sites": [["Ca", "2i", 0.1988, 0.4125, 0.1056], ["Ca", "2i", 0.2309, 0.2428, 0.7426], ["Ca", "2i", 0.2626, 0.0806, 0.4099], ["Y", "2i", 0.2353, 0.7874, 0.7425], ["Y", "2i", 0.2364, 0.5879, 0.4445], ["Y", "2i", 0.2411, 0.9472, 0.0734], ["N", "2i", 0.019, 0.7559, 0.9897], ["N", "2i", 0.0218, 0.5829, 0.6634], ["N", "2i", 0.0232, 0.9109, 0.3161], ["N", "2i", 0.4875, 0.7326, 0.517], ["N", "2i", 0.4941, 0.9042, 0.8485]], "relaxed_in": "r²SCAN", "starting_structure": "a calculated one from the Alexandria database"}, "values": {"mean_charges_e": {"Ca": 1.41, "Y": 1.89, "N": -1.98}, "charges_of_unlike_sites_e": {"Ca1": 1.38, "Ca2": 1.4, "Ca3": 1.45, "N1": -1.97, "N2": -1.94, "N3": -1.95, "N4": -1.99, "N5": -2.02}, "mean_basin_volumes_Å3": {"Ca": 13.7, "Y": 15.6, "N": 19.6}}, "ground_state": {"method": "r²SCAN", "program": "our DFT code", "energy_above_hull_meV_per_atom": 91, "magnetic_order": "none"}, "notes_on_the_results": {"notes": ["The remaining notes are on the crystal's structure and ground state.", "In r²SCAN, a gap as narrow as this crystal's is often half the real one, or less."]}, "run_times": {"this_property": ["Our DFT code, r²SCAN single point with Bader charges (22 atoms, 108 k-points): 17 s on 16 vCPUs (AMD EPYC)."]}}